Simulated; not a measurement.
{"formula": "MgPtF6", "space_group": "C2/m", "property": "orbital make-up of the electronic states", "method": {"name": "r²SCAN+rVV10, with Löwdin's projections of the states", "program": "our DFT code", "known_error": "In our tests on 61 crystals, our DFT code and VASP agreed within 0.05 eV on a centre and 1 point on a share nine times in ten, but another choice of orbitals often changes a share by 10 to 60% of itself, and typically moves a centre by 0.1 eV, or by 0.3 for an early metal's d and 0.7 for a metal's p."}, "notes": ["Our DFT code projects the states on free atoms' orbitals, made orthogonal by Löwdin's method, and our own script averages over energy, so counts and shares are approximate.", "A shell's centre is the mean energy of the middle 80% of its filled states, over all its element's atoms, and its marks are the means around their 10% and 90% points. Its count includes its share of the bonds, so a formally empty shell has one too.", "What a shell has below the lowest energy that is counted, as in the 2s bands of N, O and F, is left out, so its count can be short.", "Energies are from the valence-band top, and states are counted down to −12 eV. A shell may have gaps between its marks, so its centre is a mean and needn't be a level. Weight in a distant band can pull a mark far out, and the centre too.", "The shares of the highest filled and the lowest empty state are means over any states that are degenerate with them. Those within 0.3 eV can differ, since a flatter band nearby can outweigh that state.", "The rest of the states lies in shells that aren't named, such as most elements' outer s, or in no orbital, as between the atoms. Most metals' empty p shells aren't projected on, so their neighbours' counts and shares take in part of that weight.", "These states are calculated without spin–orbit coupling, which would split Pt 5d.", "The remaining notes are on the crystal's structure and ground state.", "In our tests on compounds of Rh, Ir, Pd, Pt or Au with oxygen or a halogen, the gap in r²SCAN+rVV10 was typically 30 to 50% narrower than HSE06's, which may itself be too wide."], "caution": "The crystal's structure or ground state is in some doubt; see the notes after the results.", "structure": {"cell": {"a": 4.947, "b": 8.172, "c": 4.953, "beta": 103.25}, "sites": [["Mg", "2a", 0, 0, 0], ["Pt", "2d", 0, 0.5, 0.5], ["F", "4i", 0.2455, 0, 0.7429], ["F", "8j", 0.2391, 0.3472, 0.7475]], "relaxed_in": "r²SCAN+rVV10", "starting_structure": "a calculated one from the Alexandria database"}, "values": {"filled_shells": {"Pt 5d": {"electrons_per_atom": 7.3, "centre_eV": -3.24, "lower_mark_eV": -6.6, "upper_mark_eV": -0.2}, "F 2p": {"electrons_per_atom": 5.6, "centre_eV": -3.59, "lower_mark_eV": -6.1, "upper_mark_eV": -1.6}}, "shares_within_0.3_eV_of_the_valence_band_top_percent": {"Pt 5d": 51, "F 2p": 48, "the rest": 1}, "shares_within_0.3_eV_of_the_conduction_band_bottom_percent": {"Pt 5d": 56, "F 2p": 38, "the rest": 6}, "shares_of_the_highest_filled_state_percent": {"F 2p": 52, "Pt 5d": 47, "the rest": 1}, "shares_of_the_lowest_empty_state_percent": {"Pt 5d": 57, "F 2p": 37, "the rest": 5}}, "ground_state": {"method": "r²SCAN+rVV10", "program": "our DFT code", "energy_above_hull_meV_per_atom": 51, "magnetic_order": "none"}, "notes_on_the_results": {"notes": ["The remaining notes are on the crystal's structure and ground state.", "The crystal lies 51 meV per atom above another structure of this formula, one built by analogy with a form of MgPdF₆, in space group R-3."]}, "run_times": {"this_property": ["Our DFT code, r²SCAN+rVV10 single point with density of states (8 atoms, 180 k-points, 2,352-point k-mesh for the density of states): 15 s on 16 vCPUs (AMD EPYC)."]}}